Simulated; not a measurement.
{"formula": "In2GeTe", "space_group": "I-42d", "property": "band gap under pressure", "method": {"name": "r²SCAN+rVV10, from cells of slightly less and more volume with the shape and atoms relaxed, at 0 K", "program": "dft", "known_error": "In our tests of r²SCAN on nine mostly stiff crystals without moments, the gap's dE/d ln V was on average 1.0 eV from the measured one and its dE/dP 7 meV per GPa, though a soft crystal's error per GPa can be many times that."}, "notes": ["The remaining notes are on the crystal's structure and ground state.", "The ground state's two gaps alone don't show whether spin–orbit coupling has inverted the bands.", "With spin–orbit coupling a gap in r²SCAN+rVV10 is usually too narrow, unless the bands are inverted, so it needn't be nearer the real one than the gap without."], "caution": "Some of these results are doubtful; see the notes after them.", "values": {"gap_slope_with_pressure_meV_per_GPa": 113, "gap_slope_with_log_volume_eV": -5.14, "least_direct_gap_slope_with_log_volume_eV": -5.14, "hydrostatic_bulk_modulus_GPa": 45.4}, "structure": {"cell": {"a": 6.358, "c": 12.747}, "sites": [["In", "8d", 0.206, 0.25, 0.125], ["Ge", "4a", 0, 0, 0], ["Te", "4b", 0, 0, 0.5]], "relaxed_in": "r²SCAN+rVV10", "starting_structure": "a calculated one from the Alexandria database"}, "ground_state": {"method": "r²SCAN+rVV10", "program": "dft", "energy_above_hull_meV_per_atom": 6, "band_gap_eV": 0.24, "band_gap_with_spin_orbit_eV": 0.08, "magnetic_order": "none"}, "notes_on_the_results": {"notes": ["With 1% less and more volume (steps of 0.01 in ln V), and the shape and atoms relaxed, the pressure changes by +0.47 and −0.44 GPa, which is a bulk modulus of 45.4 GPa. Each 1% of volume changes a by 0.34% and c by 0.32%.", "The r²SCAN+rVV10 gap changes by +52 meV when squeezed and by −51 meV when stretched, so dE/d ln V is −5.14 eV and dE/dP is 113.2 meV per GPa.", "The gap stays direct, so the least direct gap has nearly the same slope.", "Spin–orbit coupling more than halves the gap in r²SCAN+rVV10, so these values, which leave it out, may be far off.", "The remaining notes are on the crystal's structure and ground state.", "In r²SCAN+rVV10, a gap as narrow as this crystal's is often half the real one, or less."]}, "run_times": {"this_property": ["r²SCAN+rVV10 relaxation in a fixed cell, 5 runs (8 atoms, 147 k-points): from 6 s (1 step) to 10 s (3 steps) on 16 vCPUs (AMD EPYC), summing to 40 s.", "r²SCAN+rVV10 single point with band energies, 3 runs (8 atoms, 5×5×5 k-mesh, bands at 61 k-points): 8 to 10 s each on 16 vCPUs (AMD EPYC), summing to 28 s.", "Together these used 18 vCPU-minutes."]}}